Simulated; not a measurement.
{"formula": "C12H14N2OS", "space_group": "P-1", "property": "electric field gradients and quadrupole couplings", "method": {"name": "r²SCAN+rVV10", "program": "dft", "known_error": "In our tests on 74 crystals, 83 quadrupole couplings of various elements lay typically 10% from the measured ones, and within 25% four times in five, though small ones can be far off."}, "notes": ["The gradients are for atoms at rest. Vzz is the tensor's principal value of largest size. A coupling is the size of eQVzz/h, for the isotope's tabulated quadrupole moment Q (Stone, IAEA, INDC(NDS)-0833, 2021). A site's number counts its element's sites in the structure's order.", "Our tests had no ²H, and no ¹⁴N in a molecule. Where water or a CH₃, NH₃ or NH₄ group turns, a measured coupling is an average, and can be far smaller.", "The remaining notes are on the crystal's structure and ground state.", "In a crystal of molecules, the gap in r²SCAN+rVV10 was typically 35 to 45% narrower than by G₀W₀ in our tests."], "caution": "Some of these results are doubtful; see the notes after them.", "values": {"sites": {"C1": {"Vzz_1e21_V_per_m2": -0.94, "asymmetry": 0.67}, "C2": {"Vzz_1e21_V_per_m2": 2.8, "asymmetry": 0.4}, "C3": {"Vzz_1e21_V_per_m2": 3.88, "asymmetry": 0.64}, "C4": {"Vzz_1e21_V_per_m2": 0.73, "asymmetry": 0.37}, "C5": {"Vzz_1e21_V_per_m2": 0.83, "asymmetry": 0.46}, "C6": {"Vzz_1e21_V_per_m2": 2.43, "asymmetry": 0.25}, "C7": {"Vzz_1e21_V_per_m2": -1.87, "asymmetry": 0.44}, "C8": {"Vzz_1e21_V_per_m2": 2.83, "asymmetry": 0.31}, "C9": {"Vzz_1e21_V_per_m2": 2.53, "asymmetry": 0.29}, "C10": {"Vzz_1e21_V_per_m2": 2.5, "asymmetry": 0.26}, "C11": {"Vzz_1e21_V_per_m2": -2.51, "asymmetry": 0.46}, "C12": {"Vzz_1e21_V_per_m2": 2.49, "asymmetry": 0.23}, "H1": {"Vzz_1e21_V_per_m2": 2.77, "asymmetry": 0.03, "isotope": "2H", "quadrupole_coupling_size_MHz": 0.191, "highest_NQR_line_MHz": 0.145}, "H2": {"Vzz_1e21_V_per_m2": 2.67, "asymmetry": 0.02, "isotope": "2H", "quadrupole_coupling_size_MHz": 0.184, "highest_NQR_line_MHz": 0.139}, "H3": {"Vzz_1e21_V_per_m2": 2.74, "asymmetry": 0.04, "isotope": "2H", "quadrupole_coupling_size_MHz": 0.189, "highest_NQR_line_MHz": 0.144}, "H4": {"Vzz_1e21_V_per_m2": 2.79, "asymmetry": 0.03, "isotope": "2H", "quadrupole_coupling_size_MHz": 0.193, "highest_NQR_line_MHz": 0.146}, "H5": {"Vzz_1e21_V_per_m2": 2.77, "asymmetry": 0.02, "isotope": "2H", "quadrupole_coupling_size_MHz": 0.191, "highest_NQR_line_MHz": 0.145}, "H6": {"Vzz_1e21_V_per_m2": 2.69, "asymmetry": 0.05, "isotope": "2H", "quadrupole_coupling_size_MHz": 0.186, "highest_NQR_line_MHz": 0.141}, "H7": {"Vzz_1e21_V_per_m2": 2.84, "asymmetry": 0.08, "isotope": "2H", "quadrupole_coupling_size_MHz": 0.196, "highest_NQR_line_MHz": 0.151}, "H8": {"Vzz_1e21_V_per_m2": 2.82, "asymmetry": 0.04, "isotope": "2H", "quadrupole_coupling_size_MHz": 0.195, "highest_NQR_line_MHz": 0.148}, "H9": {"Vzz_1e21_V_per_m2": 2.74, "asymmetry": 0.03, "isotope": "2H", "quadrupole_coupling_size_MHz": 0.189, "highest_NQR_line_MHz": 0.143}, "H10": {"Vzz_1e21_V_per_m2": 2.82, "asymmetry": 0.03, "isotope": "2H", "quadrupole_coupling_size_MHz": 0.195, "highest_NQR_line_MHz": 0.148}, "H11": {"Vzz_1e21_V_per_m2": 2.75, "asymmetry": 0.02, "isotope": "2H", "quadrupole_coupling_size_MHz": 0.19, "highest_NQR_line_MHz": 0.144}, "H12": {"Vzz_1e21_V_per_m2": 2.9, "asymmetry": 0.07, "isotope": "2H", "quadrupole_coupling_size_MHz": 0.201, "highest_NQR_line_MHz": 0.154}, "H13": {"Vzz_1e21_V_per_m2": 2.59, "asymmetry": 0.19, "isotope": "2H", "quadrupole_coupling_size_MHz": 0.179, "highest_NQR_line_MHz": 0.143}, "H14": {"Vzz_1e21_V_per_m2": 2.81, "asymmetry": 0.07, "isotope": "2H", "quadrupole_coupling_size_MHz": 0.194, "highest_NQR_line_MHz": 0.149}, "O": {"Vzz_1e21_V_per_m2": -14.7, "asymmetry": 0.24, "isotope": "17O", "quadrupole_coupling_size_MHz": 9.08, "highest_NQR_line_MHz": 2.69}, "N1": {"Vzz_1e21_V_per_m2": -6.36, "asymmetry": 0.52, "Vzz_axis": "at 84° to the line to its nearest atom, an H", "isotope": "14N", "quadrupole_coupling_size_MHz": 3.14, "highest_NQR_line_MHz": 2.77}, "N2": {"Vzz_1e21_V_per_m2": -6.0, "asymmetry": 0.6, "Vzz_axis": "at 59° to its shortest bond (to C)", "isotope": "14N", "quadrupole_coupling_size_MHz": 2.96, "highest_NQR_line_MHz": 2.67}, "S": {"Vzz_1e21_V_per_m2": -21.9, "asymmetry": 0.83, "isotope": "33S", "quadrupole_coupling_size_MHz": 36.7, "highest_NQR_line_MHz": 20.3}}}, "structure": {"cell": {"a": 7.263, "b": 8.921, "c": 9.35, "alpha": 111.36, "beta": 88.86, "gamma": 101.46}, "sites": [["C", "2i", 0.0343, 0.322, 0.0498], ["C", "2i", 0.068, 0.7964, 0.1007], ["C", "2i", 0.2309, 0.3958, 0.026], ["C", "2i", 0.2351, 0.3475, 0.5112], ["C", "2i", 0.2652, 0.9008, 0.4768], ["C", "2i", 0.2574, 0.6306, 0.5049], ["C", "2i", 0.2822, 0.1265, 0.8454], ["C", "2i", 0.2861, 0.5314, 0.5847], ["C", "2i", 0.2992, 0.8024, 0.5703], ["C", "2i", 0.367, 0.6092, 0.7344], ["C", "2i", 0.3722, 0.8771, 0.7238], ["C", "2i", 0.4106, 0.7794, 0.8026], ["H", "2i", 0.0392, 0.5779, 0.8954], ["H", "2i", 0.0399, 0.2588, 0.1301], ["H", "2i", 0.075, 0.735, 0.1815], ["H", "2i", 0.103, 0.3076, 0.4416], ["H", "2i", 0.1147, 0.8965, 0.4626], ["H", "2i", 0.2123, 0.8487, 0.0842], ["H", "2i", 0.1998, 0.573, 0.3865], ["H", "2i", 0.2193, 0.2912, 0.5981], ["H", "2i", 0.3183, 0.852, 0.3625], ["H", "2i", 0.3344, 1.0297, 0.5303], ["H", "2i", 0.3437, 0.2984, 0.4361], ["H", "2i", 0.3958, 0.5353, 0.798], ["H", "2i", 0.4697, 0.3489, 0.9159], ["H", "2i", 0.4709, 0.8397, 0.9198], ["O", "2i", 0.3021, 0.5418, 0.0963], ["N", "2i", 0.3309, 0.2963, 0.9224], ["N", "2i", 0.4159, 0.049, 0.8022], ["S", "2i", 0.0431, 0.0296, 0.8115]], "relaxed_in": "r²SCAN+rVV10", "starting_structure": "a measured one from the Crystallography Open Database"}, "ground_state": {"method": "r²SCAN+rVV10", "program": "dft", "energy_above_hull_meV_per_atom": 157, "magnetic_order": "none"}, "notes_on_the_results": {"notes": ["By Löwdin's projections, N1's p orbital along the axis of Vzz holds 1.57 electrons, and the two across it 1.25 each on average; N2's p orbital along the axis of Vzz holds 1.54 electrons, and the two across it 1.21 each on average. These counts move charge from anions to cations, so they compare only between sites with like neighbours, and to about 0.03 electron. In our tests such counts followed large changes of a gradient, but not always those of about 10%.", "Where the asymmetry is near 1, Vzz's sign and axis say little.", "The remaining notes are on the crystal's structure and ground state.", "Its volume ends 8% smaller and its cell's c ends 7% shorter than in the measured structure from which it began. The calculation leaves out thermal and zero-point expansion."]}, "run_times": {"this_property": ["r²SCAN+rVV10 single point with electric field gradients (60 atoms, 80 k-points): 33 s on 16 vCPUs (Intel Xeon).", "r²SCAN+rVV10 single point (60 atoms, 80 k-points): 46 s on 16 vCPUs (Intel Xeon).", "Together these used 21 vCPU-minutes."]}}